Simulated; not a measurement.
{"formula": "CaAgP", "space_group": "P2_1/m", "property": "band gap under pressure", "method": {"name": "r²SCAN, from cells of slightly less and more volume with the shape and atoms relaxed, at 0 K", "program": "dft", "known_error": "In our tests of r²SCAN on nine mostly stiff crystals without moments, the gap's dE/d ln V was on average 1.0 eV from the measured one and its dE/dP 7 meV per GPa, though a soft crystal's error per GPa can be many times that."}, "caution": "The crystal's structure or ground state is in some doubt; see the notes after the results.", "values": {"gap_slope_with_pressure_meV_per_GPa": 31.6, "gap_slope_with_log_volume_eV": -2.3, "least_direct_gap_slope_with_log_volume_eV": -2.3, "hydrostatic_bulk_modulus_GPa": 73.0}, "structure": {"cell": {"a": 7.084, "b": 4.185, "c": 12.104, "beta": 90.23}, "sites": [["Ca", "2e", 0.0321, 0.25, 0.1222], ["Ca", "2e", 0.1591, 0.25, 0.4183], ["Ca", "2e", 0.5336, 0.25, 0.2084], ["Ag", "2e", 0.1351, 0.25, 0.7071], ["Ag", "2e", 0.5041, 0.25, 0.5882], ["Ag", "2e", 0.6412, 0.25, 0.9583], ["P", "2e", 0.253, 0.25, 0.919], ["P", "2e", 0.7509, 0.25, 0.4134], ["P", "2e", 0.7593, 0.25, 0.7497]], "relaxed_in": "r²SCAN", "starting_structure": "a calculated one from the Alexandria database"}, "ground_state": {"method": "r²SCAN", "program": "dft", "energy_above_hull_meV_per_atom": 7, "band_gap_eV": 0.27, "magnetic_order": "none"}, "notes_on_the_results": {"notes": ["With 1% less and more volume (steps of 0.01 in ln V), and the shape and atoms relaxed, the pressure changes by +0.75 and −0.71 GPa, which is a bulk modulus of 73.0 GPa. Each 1% of volume changes a by 0.35%, b by 0.30% and c by 0.35%, and the angles too.", "The r²SCAN gap changes by +22 meV when squeezed and by −24 meV when stretched, so dE/d ln V is −2.30 eV and dE/dP is 31.6 meV per GPa.", "The gap stays direct, so the least direct gap has nearly the same slope.", "The remaining notes are on the crystal's structure and ground state.", "The crystal lies 7 meV per atom above another structure of this formula, a measured one (COD 7209300) in space group P-62m.", "In r²SCAN, a gap as narrow as this crystal's is often half the real one, or less."]}, "run_times": {"this_property": ["r²SCAN relaxation in a fixed cell, 7 runs (18 atoms, 135 k-points): from 9 s (1 step) to 48 s (4 steps) on 16 vCPUs, summing to 3.5 min.", "r²SCAN single point with band energies, 3 runs (18 atoms, 72 k-points, bands at 131 k-points): 21 to 33 s each on 16 vCPUs (Intel Xeon), summing to 84 s.", "Together these used 78 vCPU-minutes."]}}